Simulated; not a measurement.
{"fragment": "Al(N(CH3)2)2(acac)", "formula": "AlC9H19N2O2", "abbreviations": {"acac": "acetylacetonate, C5H7O2"}, "face": "Ni₂Al₃(10-11)", "about": "Part of a network of reactions for the thermal atomic layer deposition of Ni2Al3 on itself. The slab was cut from the crystal at rev-vdW-DF2's lattice (a = 4.023, c = 4.895 Å), and is 8.5 Å thick, with its lowest 56% of atoms held and Al outermost. In rev-vdW-DF2 it had the lowest surface energy of 27 endings of 9 low-index faces that aren't polar, each in its smallest cell, at chemical potentials midway between those of the film's equilibria with its two neighbouring solids. In rev-vdW-DF2's tests of this slab with Cl, CO and an adatom, a finer k-mesh than the energies' moved an energy of adsorption by up to 0.01 eV (0.9%), a wider cell (where the site was the same) by 0.01 eV (0.9%), and more held layers by 0.04 eV (2.9%), where the percentages are of those energies' mean size.", "method": "Plane-wave PAW DFT. rev-vdW-DF2 made the structures and vibrations, from starts that learned potentials proposed, and r²SCAN+rVV10, optB88-vdW and RPBE are single points on those structures. optB88-vdW is close kin to rev-vdW-DF2, so their agreement shows little, and RPBE has no dispersion, so it binds large fragments too weakly. A star marks what is adsorbed. Each fragment is alone in its cell on a clean face, where a film that grows is crowded and rough. Energies are electronic, with no zero-point energy unless they say so. The slab is Al96Ni48, with its lowest 80 atoms held, in a cell of 1.93 nm² by 27.5 Å, with a dipole correction. Its k-mesh is 2×2 shifted for structures and 3×3 for energies, which are extrapolated from a Gaussian smearing of 0.2 eV. Each energy had a search for lower electronic states. rev-vdW-DF2's also tested for a magnet, and the other methods have spin only where it found one. Free molecules and solids were relaxed in rev-vdW-DF2 too, in cells and meshes of their own, and each method has one cutoff for them and the slab. Atoms count as bonded within 1.22 times the sum of their covalent radii plus 0.1 Å, and hollows of different stacking aren't told apart. Wavenumbers are with the slab held still, so by the reduced mass the stretch of a bond to one of its atoms is too low, by up to about half where that atom is much the lighter.", "search": "The learned potential PET-MAD relaxed 112 starts, which were made by docking it at random sites. It then tried 96 changes to the lowest. Another learned potential relaxed 144 more starts. DFT relaxed 4 of the proposed structures.", "known_errors": ["Against 9 binding energies of H, O and small molecules on Ru, Rh and Ir, derived from measurements, the mean absolute error was 0.33 eV (29% of the mean size) in rev-vdW-DF2, 0.49 (43%) in r²SCAN+rVV10, 0.33 (29%) in optB88-vdW and 0.29 (25%) in RPBE. In rev-vdW-DF2, all of them were too strong. RPBE's error is mostly that of NH₃ and two alkanes, which it binds too weakly or not at all. In rev-vdW-DF2, 7 differences between them of over 0.2 eV (0.61 on average) were 25% off, and 100% had the right sign. So rev-vdW-DF2 missed our pass mark (0.2 eV and 25%, with differences under 50% off and 85% right in sign). Trends between faces are barely tested. No measured case had a halogen, a precursor or a large ligand, or was on Mo or a compound.", "In all 26 whole reactions that were checked against tabulated enthalpies (of metal halides, carbonyls and RuO₄), all four methods put the way from the gaseous precursor to the film too far uphill, by a mean 1.6 to 1.9 eV a molecule (47% to 57% of the mean size). Their spread doesn't show this error, and how it's shared among the steps is unknown.", "A random 75 early fragments were searched again, about three times as hard and from another seed. In rev-vdW-DF2 that found a state over 0.1 eV lower (3% of a mean formation energy) in 6 of them, by at most 0.8 eV. The larger ones among them had had about 50 to 65 starts on PET-MAD, where later ones have 112."], "first_starts_that_became_something_else_on_PET-MAD": {"Al(N(CH3)2)(acac)* + N(CH3)2*": 2}, "adsorption_energy_eV": {"reaction": "Al(N(CH3)2)2(acac)(g) → Al(N(CH3)2)2(acac)*", "rev-vdW-DF2": -3.55, "r²SCAN+rVV10": -3.85, "optB88-vdW": -3.73, "RPBE": -1.21, "range": "2.64 eV, 86% of their mean size (0.30 eV without RPBE)", "signs": "agree"}, "formation_energy_eV": {"reaction": "Al(solid) + 9 CH4(g) + 2 H2O(g) + 2 NH3(g) → Al(N(CH3)2)2(acac)* + 13.5 H2(g)", "rev-vdW-DF2": 3.25, "r²SCAN+rVV10": 4.04, "optB88-vdW": 2.6, "RPBE": 7.66, "range": "5.06 eV, 115% of their mean size (1.44 eV without RPBE)", "signs": "agree"}, "desorption": {"about": "Whole, by detailed balance with an ideal gas, assuming that every collision sticks with no barrier, on 15 sites a nm². It may react sooner. The adsorbate's atoms vibrate harmonically on a rigid slab, with imaginary modes and those under 50 cm⁻¹ raised to that, which understates the entropy of what is loosely bound.", "°C": [200, 300, 400], "rev-vdW-DF2_zero_point_change_on_adsorbing_eV": 0.02, "free_energy_of_adsorption_at_10_Pa_eV": {"rev-vdW-DF2": [-1.81, -1.45, -1.09], "r²SCAN+rVV10": [-2.11, -1.75, -1.39], "optB88-vdW": [-1.98, -1.62, -1.26], "RPBE": [0.53, 0.89, 1.25]}, "log10_rate_constant_per_s": {"rev-vdW-DF2": [-15.5, -9.0, -4.5], "r²SCAN+rVV10": [-18.7, -11.7, -6.7], "optB88-vdW": [-17.4, -10.6, -5.8], "RPBE": [9.4, 11.6, 13.0], "range": [28.1, 23.3, 19.7], "range_without_RPBE": [3.2, 2.7, 2.2]}}, "in_rev-vdW-DF2": {"bonded": "Al to 1 Al; O to 1 Al (×2); C to 1 Al; N to 1 Al", "bonds_to_the_slab_Å": {"Al1–Al(s)": [3.12], "O7–Al(s)": [1.94], "C10–Al(s)": [2.16], "O15–Al(s)": [1.91], "N29–Al(s)": [2.06]}, "own_bonds_Å": {"C2–C6": 1.49, "Al1–O7": 1.86, "C6–O7": 1.42, "C6–C8": 1.36, "C8–C10": 1.47, "C10–C11": 1.52, "Al1–O15": 1.8, "C10–O15": 1.5, "Al1–N20": 1.8, "C16–N20": 1.45, "N20–C21": 1.45, "Al1–N29": 1.96, "C25–N29": 1.49, "N29–C30": 1.49}, "bader_charge_e": -1.84, "bader_charges_e": {"Al1": 2.47, "C2": 0.03, "C6": 0.32, "O7": -1.43, "C8": -0.09, "C10": -0.1, "C11": 0.03, "O15": -1.42, "C16": 0.36, "N20": -1.4, "C21": 0.36, "C25": 0.26, "N29": -1.48, "C30": 0.25}, "work_function_eV": {"clean": 3.88, "with_it": 3.32}, "largest_move_of_a_slab_atom_Å": 0.37, "wavenumbers_cm-1": "47 68 76 86 89 107 125 137 155 174 186 190 201 207 218 230 237 245 253 264 271 277 299 311 330 358 371 373 398 407 469 486 532 555 579 602 648 701 753 810 832 861 914 984 990 994 1004 1010 1046 1063 1070 1074 1083 1127 1134 1139 1162 1170 1192 1265 1272 1343 1356 1375 1399 1404 1405 1411 1416 1422 1425 1427 1430 1433 1437 1438 1451 1457 1474 1577 2828 2835 2844 2856 2897 2899 2908 2911 2959 2965 2966 2969 2976 2982 2985 2990 2994 3017 3060", "poses_and_their_eV_above_it_on_the_structures_mesh": [["Al to 1 Al; O to 1 Al (×2); C to 1 Al; N to 1 Al", 0.0], ["Al to 3 Al; O to 1 Al (×2); C to 1 Al; N to 1 Al", 0.03]], "structure_Å": "Al1 0.00 0.00 2.72; C2 -1.74 -3.39 3.11; H3 -2.78 -3.70 3.31; H4 -1.27 -4.15 2.46; H5 -1.18 -3.39 4.06; C6 -1.69 -2.04 2.48; O7 -0.40 -1.67 2.01; C8 -2.71 -1.13 2.50; H9 -3.65 -1.49 2.94; C10 -2.74 0.27 2.05; C11 -3.48 1.18 3.02; H12 -3.03 1.18 4.03; H13 -3.49 2.21 2.64; H14 -4.53 0.85 3.12; O15 -1.35 0.82 1.86; C16 0.49 -1.34 5.20; H17 1.32 -1.06 5.88; H18 -0.27 -1.85 5.82; H19 0.89 -2.07 4.48; N20 -0.06 -0.18 4.51; C21 -0.58 0.80 5.44; H22 0.20 1.15 6.15; H23 -1.40 0.38 6.06; H24 -0.98 1.68 4.92; C25 2.73 0.47 2.98; H26 3.64 1.08 2.82; H27 2.93 -0.54 2.60; H28 2.51 0.42 4.06; N29 1.57 1.08 2.26; C30 1.34 2.41 2.89; H31 0.44 2.89 2.47; H32 1.21 2.31 3.98; H33 2.21 3.07 2.71; Al(s) -1.10 0.99 -0.03; Al(s) -0.16 -2.00 0.11; Al(s) -3.66 0.22 0.10; Al(s) 1.95 1.27 0.25"}, "run_times": ["a search for a fragment's poses with the learned potential PET-MAD (177 atoms): 1,713 s on 16 vCPUs (Intel Xeon).", "relaxations with a learned potential, and not DFT (177 atoms): 28 s on one shared H100.", "rev-vdW-DF2 relaxation of a slab, 5 runs (144 to 177 atoms): 128 to 973 s each on 16 vCPUs (AMD EPYC, Intel Xeon).", "rev-vdW-DF2 single point on a slab, with a search for lower electronic states, 2 runs (144 atoms): 99 to 707 s each on 16 vCPUs (AMD EPYC, Intel Xeon).", "r²SCAN+rVV10 single point on a slab, with a search for lower electronic states, 2 runs (144 to 177 atoms): 380 to 1,000 s each on 16 vCPUs (Intel Xeon).", "optB88-vdW single point on a slab, with a search for lower electronic states, 2 runs (144 to 177 atoms): 102 to 251 s each on 16 vCPUs (AMD EPYC, Intel Xeon).", "RPBE single point on a slab, with a search for lower electronic states, 2 runs (144 to 177 atoms): 76 to 128 s each on 16 vCPUs (AMD EPYC, Intel Xeon).", "a run of the DFT code that needed more memory, 2 runs (177 atoms): 381 to 426 s each on 16 vCPUs (AMD EPYC).", "rev-vdW-DF2 single point on a slab, with a search for lower electronic states, 2 runs (177 atoms): 255 to 313 s each on 32 vCPUs (AMD EPYC).", "rev-vdW-DF2 force constants of an adsorbate by finite differences in the DFT code, 6 runs (177 atoms): 1,067 to 4,518 s each on 16 vCPUs (AMD EPYC, Intel Xeon)."]}